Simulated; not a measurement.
{"formula": "InAlF4", "space_group": "I4/mcm", "property": "relaxed structure and formation energy", "method": {"name": "r²SCAN", "program": "dft", "known_error": "On oxides and halides in our tests, it missed measured formation enthalpies by 0.07 eV per atom and volumes by 1% on average. Its competing phases and elements may have used any of our builds. Put on one zero, their energies agreed within 0.13 meV per atom in nine of ten, but about one magnetic run in fifty ended in another state."}, "notes": ["A learned potential took the relaxation's first steps, and DFT finished it. No distortion of lower symmetry was looked for, except any that an order of spins or orbitals brings, so the crystal may be unstable against one.", "The hull is built from a list of measured and predicted phases of these elements, in the same method. Most of those were relaxed by a learned potential and then loosely by DFT, which in a few left the potential's cell as it was.", "A label such as F1 counts that element's sites, in the structure's order.", "The formation energy is relative to tetragonal In, fcc Al and F₂ molecules.", "The gap of a halide in r²SCAN is typically 25 to 35% too narrow, by our tests."], "structure": {"cell": {"a": 5.072, "c": 12.762}, "sites": [["In", "4b", 0, 0.5, 0.25], ["Al", "4c", 0, 0, 0], ["F", "8f", 0, 0, 0.1392], ["F", "8h", 0.2031, 0.7031, 0]], "relaxed_in": "r²SCAN", "before_relaxation": {"source": "a guess, made by putting other elements into another crystal's structure, and relaxing or resizing it with learned potentials", "space_group": "I4/mcm", "cell": {"a": 5.069, "c": 12.639}, "sites": [["In", "4b", 0, 0.5, 0.25], ["Al", "4c", 0, 0, 0], ["F", "8f", 0, 0, 0.1407], ["F", "8h", 0.2017, 0.7017, 0]]}}, "values": {"formation_energy_eV_per_atom": -3.166, "energy_above_hull_meV_per_atom": 39, "cohesive_energy_eV_per_atom": 4.75, "band_gap_eV": 3.33, "gap_is_direct": false, "least_direct_gap_eV": 3.44, "density_g_per_cm3": 4.41, "volume_Å3_per_atom": 13.68, "magnetic_order": "none", "dimensions_of_bonding": 3, "is_polar": false, "nearest_neighbours_Å": {"Al–F": 1.78, "In–F": 2.9}, "neighbours": {"In": "8 F at 2.90 Å [distorted InF₈ cube]", "Al": "6 F (2 at 1.78 and 4 at 1.82 Å) [AlF₆ octahedron]", "F1": "1 Al at 1.78 Å and 4 In at 2.90 Å", "F2": "2 Al at 1.82 Å (159° apart)"}, "shortest_distances_of_other_pairs_Å": {"In–In": 3.59, "Al–Al": 3.59}, "lowest_mixture_of_other_formulas": [{"formula": "AlF3", "space_group": "R-3c", "share_of_atoms": 0.667, "formation_energy_eV_per_atom": -3.87, "structure_is_from": "the Materials Project"}, {"formula": "InF2", "space_group": "C2/c", "share_of_atoms": 0.25, "formation_energy_eV_per_atom": -2.498, "structure_is_from": "Alexandria"}, {"formula": "In", "share_of_atoms": 0.083}], "energy_above_that_mixture_meV_per_atom": 39}, "notes_on_the_results": {"notes": ["Through its 8 F, In shares faces with 4 In, edges with 4 In, and corners with 8 Al. Through its 6 F, Al shares corners with 8 In and 4 Al (Al–F–Al 159°).", "Another structure of this formula, one built by analogy with a form of TlAlF₄, in space group Imma, lies 17 meV per atom below the crystal. That structure has a formation energy of −3.183 eV per atom and 13.5 Å³ per atom, and is listed with 12 atoms in its primitive cell. On its own mesh of k-points, that structure's gap is 2.9 eV in r²SCAN.", "The relaxed crystal is itself among the listed phases, one built by analogy with a form of TlAlF₄.", "No moments survive from a start with parallel spins.", "The band gap is indirect, from the zone-boundary point k = (0, 0, 1) to the zone-boundary point k = (0.5, 0.5, 0). The least direct gap lies at the zone-boundary point k = (0.5, 0.5, 0). Here k is in the reciprocal axes of the conventional cell."]}, "run_times": {"relaxation_and_ground_state": ["The learned potential PET-MAD, first guess at the structure, which DFT may not use (12 atoms): 15 s on 4 vCPUs (AMD EPYC).", "r²SCAN single point (12 atoms, 75 k-points, spin-polarised): 10 s on 4 vCPUs (Intel Xeon).", "r²SCAN relaxation (12 atoms, 75 k-points, 7 steps): 12 s on 4 vCPUs (AMD EPYC).", "r²SCAN relaxation (12 atoms, 243 k-points, 2 steps): 5 s on 16 vCPUs (AMD EPYC).", "r²SCAN single point with band energies, 2 runs (12 atoms, 75 k-points): 6 s (bands at 14 k-points) and 11 s (bands at 60 k-points) on 4 vCPUs (AMD EPYC).", "Together these used 4.9 vCPU-minutes."]}}